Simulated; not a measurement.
{"material": "amorphous Zr₀.₇Hf₀.₃O₁.₂₂N₀.₅₂ on 4H-SiC", "family": "amorphous insulators on GaN and silicon carbide", "design": {"channel": "4H-SiC", "host": "Zr", "guest": "Hf", "share": 0.3, "nitrogen": 0.3}, "what": "one cell of amorphous Zr₀.₇Hf₀.₃O₁.₂₂N₀.₅₂", "formula": "Hf11Zr26N20O44", "method": "Quenched from the melt with the learned potential PET-MAD, which also gave the vibrations, and relaxed with its cell in r²SCAN (our DFT code). The gap with vibrations is from one snapshot, so its difference from the gap at rest is noisy. A gap is at Γ. It passes over one filled level for every 20 anions, and up to as many empty ones that are spread over fewer than ten atoms. The optical permittivity is from r²SCAN in VASP.", "check_against_measurements": {"summary": "Barriers for holes were compared with 18 photoemission values from three groups, mostly of simple oxides on GaN. A change of insulator within one group's values was 0.63 eV off, against 1.03 eV for predicting no change, but among the metal oxides alone it was hardly better than predicting no change. Barriers for electrons failed the same check (1.6 eV off, no better than no change), and oxynitrides, the interface's own dipole and the other properties are unchecked.", "properties": {"barrier for holes": {"bar": "missed, with an error in a change of 0.63 eV, where 0.5 was allowed and predicting no change gives 1.03", "least_change_taken_as_resolved": "0.65 eV"}}, "failed": {"barrier for electrons": "an error in a change of 1.63 eV, against a bar of 0.50 and 1.60 for predicting no change"}}, "known_limit": "Against 12 measured cases on GaN and SiC, ten of this method's conduction edges were within about 0.8 eV, as often high as low. MgO's was about 3 eV too low, and that of an oxide of Al and Ti 1.5 eV too high. So a change in the barrier for electrons between insulators was no better than predicting none.", "caveats": ["By our own rule, a cell is partly crystallised if its cations' strongest Bragg peak is over half a perfect crystal's. Glassy ones have 0.15 to 0.4 of it, and some lie between.", "The hybrid's gaps of these glasses can miss those of real films by about 2 eV either way. Silica's is 9.9 eV against a measured 8.9 (Afanas'ev and Stesmans, 2000), and MgO's barriers on GaN are 2.3 eV for holes and 0.1 for electrons, against a measured 1.2 and 2.8 (Supardan and colleagues, 2019)."], "quench_ps": 13.8, "partly_crystallised": false, "density_g_cm3": 6.728, "optical_permittivity_zz": 5.657, "gap_ev": {"r2scan": 3.012, "hse06": 3.837, "dielectric_dependent_pbe0": 3.999, "dielectric_dependent_pbe0_with_vibrations": 3.799}, "cations": {"Hf": {"anions_around": 6.364, "median_bond_angstrom": 2.131}, "Zr": {"anions_around": 6.115, "median_bond_angstrom": 2.137}}, "largest_force_left_ev_angstrom": 0.062, "structure_from_learned_potential": {"lattice_angstrom": [[10.938, 0.0, 0.0], [0.0, 10.938, 0.0], [0.0, 0.0, 10.938]], "sites_fractional": [["O", 0.2427, 0.1764, 0.2533], ["N", 0.6661, 0.4787, 0.1918], ["O", 0.1097, 0.3324, 0.9364], ["N", 0.524, 0.4946, 0.967], ["Zr", 0.5024, 0.403, 0.1624], ["Zr", 0.7332, 0.4503, 0.9947], ["N", 0.0637, 0.3167, 0.6852], ["Zr", 0.7113, 0.4768, 0.6394], ["O", 0.2248, 0.7907, 0.6322], ["O", 0.5727, 0.3697, 0.723], ["Hf", 0.7998, 0.0012, 0.2805], ["O", 0.6247, 0.9499, 0.3309], ["Zr", 0.8521, 0.9388, 0.7702], ["O", 0.9523, 0.1267, 0.1449], ["N", 0.1844, 0.0855, 0.9737], ["Hf", 0.4172, 0.4624, 0.6429], ["Hf", 0.1613, 0.4461, 0.7856], ["Zr", 0.2073, 0.2419, 0.0763], ["N", 0.7824, 0.3143, 0.5795], ["Zr", 0.4085, 0.7699, 0.6564], ["O", 0.9891, 0.8465, 0.9245], ["Zr", 0.7024, 0.2099, 0.7194], ["Zr", 0.3893, 0.6289, 0.939], ["Hf", 0.0298, 0.9893, 0.0457], ["O", 0.174, 0.9265, 0.1548], ["O", 0.7008, 0.0483, 0.1219], ["O", 0.4772, 0.6863, 0.2928], ["O", 0.7884, 0.3054, 0.8605], ["N", 0.8721, 0.5839, 0.0713], ["N", 0.7193, 0.8219, 0.6567], ["Zr", 0.5392, 0.8256, 0.2011], ["N", 0.9189, 0.883, 0.1733], ["N", 0.1063, 0.6509, 0.1859], ["Hf", 0.0603, 0.5188, 0.0692], ["N", 0.3309, 0.353, 0.7783], ["O", 0.9613, 0.8033, 0.6892], ["O", 0.2496, 0.7913, 0.3431], ["N", 0.5575, 0.6125, 0.6488], ["O", 0.6985, 0.7508, 0.1601], ["N", 0.3625, 0.3213, 0.5228], ["Zr", 0.1731, 0.653, 0.5042], ["Zr", 0.0877, 0.17, 0.8107], ["Hf", 0.5338, 0.1277, 0.1231], ["Hf", 0.3092, 0.9194, 0.0173], ["N", 0.7982, 0.1795, 0.3383], ["O", 0.509, 0.8099, 0.5011], ["O", 0.8611, 0.3374, 0.0953], ["Zr", 0.659, 0.2691, 0.4243], ["O", 0.2228, 0.1147, 0.6933], ["Zr", 0.1029, 0.1038, 0.5359], ["Zr", 0.2683, 0.9954, 0.3217], ["O", 0.3872, 0.2666, 0.0512], ["O", 0.2955, 0.0721, 0.483], ["O", 0.246, 0.8089, 0.8859], ["O", 0.7519, 0.0475, 0.6464], ["O", 0.4725, 0.9566, 0.6705], ["N", 0.3535, 0.4623, 0.2632], ["O", 0.5738, 0.142, 0.5306], ["Zr", 0.3902, 0.1665, 0.6274], ["Hf", 0.5486, 0.6304, 0.4517], ["O", 0.9418, 0.0868, 0.9059], ["O", 0.0882, 0.9864, 0.3923], ["O", 0.4916, 0.7763, 0.8326], ["Hf", 0.4795, 0.319, 0.8876], ["N", 0.4689, 0.0082, 0.9836], ["O", 0.1431, 0.4766, 0.4331], ["Zr", 0.2974, 0.6393, 0.2103], ["O", 0.7196, 0.076, 0.8649], ["Hf", 0.6383, 0.9487, 0.5272], ["Zr", 0.8608, 0.7468, 0.5317], ["O", 0.8178, 0.9146, 0.4465], ["O", 0.9967, 0.0564, 0.6774], ["O", 0.8919, 0.4405, 0.3472], ["O", 0.7498, 0.5465, 0.8237], ["O", 0.7246, 0.671, 0.4082], ["Zr", 0.0618, 0.8061, 0.2809], ["O", 0.2622, 0.5396, 0.0362], ["N", 0.7333, 0.8421, 0.9025], ["Zr", 0.6629, 0.7054, 0.7902], ["N", 0.3943, 0.7565, 0.0853], ["Zr", 0.798, 0.576, 0.2568], ["O", 0.0574, 0.2528, 0.427], ["O", 0.3225, 0.596, 0.7632], ["O", 0.0752, 0.5833, 0.8931], ["O", 0.5171, 0.1593, 0.7797], ["N", 0.0998, 0.5693, 0.6521], ["Zr", 0.1072, 0.7327, 0.782], ["Zr", 0.5658, 0.9706, 0.8385], ["Zr", 0.8424, 0.7704, 0.0379], ["Zr", 0.2554, 0.3437, 0.3684], ["O", 0.5982, 0.4491, 0.4748], ["Hf", 0.9401, 0.2815, 0.2659], ["O", 0.3624, 0.6062, 0.5173], ["O", 0.417, 0.9842, 0.211], ["N", 0.62, 0.2692, 0.0292], ["O", 0.0997, 0.3641, 0.1813], ["O", 0.5306, 0.2458, 0.2725], ["Zr", 0.994, 0.4225, 0.5458], ["O", 0.8633, 0.561, 0.5861], ["Zr", 0.7986, 0.1794, 0.0099], ["N", 0.009, 0.7134, 0.429]]}, "structure_after_r2scan": {"lattice_angstrom": [[11.034, 0.023, -0.157], [0.023, 10.866, -0.046], [-0.157, -0.046, 10.953]], "sites_fractional": [["O", 0.2436, 0.1764, 0.2534], ["N", 0.666, 0.4792, 0.1929], ["O", 0.1116, 0.3402, 0.9388], ["N", 0.5289, 0.4922, 0.9672], ["Zr", 0.5022, 0.403, 0.1653], ["Zr", 0.7308, 0.4502, 0.9962], ["N", 0.0598, 0.3221, 0.6905], ["Zr", 0.7124, 0.4727, 0.6447], ["O", 0.2242, 0.793, 0.6282], ["O", 0.5681, 0.3688, 0.7212], ["Hf", 0.8043, 0.0019, 0.2766], ["O", 0.6259, 0.9562, 0.3248], ["Zr", 0.8507, 0.9367, 0.7687], ["O", 0.9404, 0.119, 0.1519], ["N", 0.1811, 0.0902, 0.979], ["Hf", 0.4158, 0.464, 0.6458], ["Hf", 0.1616, 0.4496, 0.7884], ["Zr", 0.2114, 0.2486, 0.0778], ["N", 0.7783, 0.3104, 0.5848], ["Zr", 0.4075, 0.7727, 0.6532], ["O", 0.9863, 0.8508, 0.9231], ["Zr", 0.6956, 0.2047, 0.7179], ["Zr", 0.3952, 0.6278, 0.9368], ["Hf", 0.0273, 0.992, 0.046], ["O", 0.1724, 0.9259, 0.1535], ["O", 0.7002, 0.0416, 0.1183], ["O", 0.4773, 0.6885, 0.2923], ["O", 0.7755, 0.3074, 0.8628], ["N", 0.8725, 0.5797, 0.0751], ["N", 0.7269, 0.8206, 0.6529], ["Zr", 0.5431, 0.8235, 0.2005], ["N", 0.9209, 0.8799, 0.1699], ["N", 0.1122, 0.6481, 0.1797], ["Hf", 0.0555, 0.516, 0.0652], ["N", 0.3315, 0.3581, 0.781], ["O", 0.9651, 0.8059, 0.6852], ["O", 0.2478, 0.7884, 0.3425], ["N", 0.5566, 0.6118, 0.6476], ["O", 0.7019, 0.7503, 0.1566], ["N", 0.3628, 0.3208, 0.5261], ["Zr", 0.174, 0.6527, 0.5009], ["Zr", 0.0847, 0.171, 0.8105], ["Hf", 0.5377, 0.1242, 0.1307], ["Hf", 0.309, 0.923, 0.02], ["N", 0.7966, 0.1808, 0.338], ["O", 0.5129, 0.8118, 0.5021], ["O", 0.8608, 0.3346, 0.0955], ["Zr", 0.66, 0.267, 0.427], ["O", 0.2217, 0.1198, 0.6937], ["Zr", 0.1017, 0.0982, 0.5355], ["Zr", 0.267, 0.9942, 0.3193], ["O", 0.3894, 0.2701, 0.0514], ["O", 0.2914, 0.0701, 0.4837], ["O", 0.2465, 0.8179, 0.8834], ["O", 0.7576, 0.0479, 0.6421], ["O", 0.4677, 0.9571, 0.6748], ["N", 0.3549, 0.4622, 0.267], ["O", 0.5738, 0.1399, 0.5322], ["Zr", 0.3876, 0.1627, 0.6273], ["Hf", 0.5474, 0.6275, 0.4515], ["O", 0.9407, 0.0949, 0.9084], ["O", 0.0877, 0.9829, 0.3885], ["O", 0.495, 0.7771, 0.8312], ["Hf", 0.4784, 0.3164, 0.889], ["N", 0.4647, 0.0137, 0.9856], ["O", 0.1438, 0.4733, 0.4362], ["Zr", 0.3, 0.6396, 0.2053], ["O", 0.7183, 0.0735, 0.8608], ["Hf", 0.6449, 0.9477, 0.5217], ["Zr", 0.8646, 0.7441, 0.529], ["O", 0.8175, 0.9118, 0.4417], ["O", 0.9999, 0.0552, 0.6791], ["O", 0.8916, 0.4387, 0.3513], ["O", 0.7499, 0.551, 0.829], ["O", 0.7213, 0.6716, 0.4089], ["Zr", 0.0623, 0.8009, 0.2764], ["O", 0.2739, 0.5376, 0.0343], ["N", 0.7343, 0.8431, 0.9007], ["Zr", 0.6643, 0.7076, 0.7849], ["N", 0.3974, 0.7573, 0.0821], ["Zr", 0.7969, 0.5769, 0.2597], ["O", 0.0557, 0.2487, 0.4292], ["O", 0.3251, 0.6027, 0.7609], ["O", 0.078, 0.5902, 0.8941], ["O", 0.5151, 0.1581, 0.7813], ["N", 0.103, 0.5716, 0.6508], ["Zr", 0.1105, 0.7372, 0.7793], ["Zr", 0.5608, 0.9705, 0.8444], ["Zr", 0.8444, 0.7675, 0.0351], ["Zr", 0.2574, 0.3441, 0.3691], ["O", 0.6045, 0.4491, 0.4727], ["Hf", 0.9395, 0.2806, 0.268], ["O", 0.3624, 0.6091, 0.5159], ["O", 0.4134, 0.98, 0.2108], ["N", 0.6196, 0.2644, 0.037], ["O", 0.097, 0.3628, 0.1832], ["O", 0.5273, 0.2478, 0.2758], ["Zr", 0.9952, 0.426, 0.5463], ["O", 0.8613, 0.5594, 0.5902], ["Zr", 0.7933, 0.1773, 0.0111], ["N", 0.0062, 0.7062, 0.4211]]}, "run_times": ["r²SCAN and HSE06 on the channel's crystal in our DFT code (8 atoms): 8 s on 16 vCPUs (Intel Xeon).", "melt, quench and vibrations of the glass with PET-MAD, 6 runs (101 atoms): 1,932 to 2,300 s each on 4 vCPUs (AMD EPYC).", "r²SCAN relaxation of the glass in our DFT code, 6 runs (101 atoms): 90 to 422 s each on 16 vCPUs (AMD EPYC, Intel Xeon).", "levels of the glass in our DFT code, once with HSE06 and twice with dielectric-dependent PBE0, 6 runs (101 atoms): 323 to 860 s each on 16 vCPUs (AMD EPYC, Intel Xeon).", "melt and quench of the insulator on the channel with PET-MAD, 10 runs (277 atoms): 632 to 1,728 s each on 16 vCPUs (AMD EPYC, Intel Xeon).", "r²SCAN relaxation of the stack in our DFT code, 10 runs (373 atoms): 204 to 708 s each on 16 vCPUs (AMD EPYC, Intel Xeon)."]}